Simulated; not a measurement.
{"formula": "Ca2Hf7O16", "space_group": "R-3", "property": "vacancy", "of": {"defect": "O vacancy", "site": ["O", "6c", 0, 0, 0.4263], "charge": 0}, "method": {"name": "r²SCAN supercell, relaxed in a fixed cell", "program": "dft", "known_error": "In 25 pure metals the vacancy's energy was 0.3 eV from the measured one on average and up to 1.1 eV off, and O's in twelve oxides 0.8 eV and up to 1.9; no alloy or metallic compound was checked, and of magnetic compounds only two oxides, whose O vacancies were 0.3 and 0.9 eV too high."}, "notes": ["It is in a supercell of 100 atoms that repeats every 11.4 Å.", "In the compound the chemical potential of O is at most its element's, and wherever it is lower, the vacancy costs less by as much.", "Only the neutral defect was calculated, though in a crystal with a gap a charged one may cost less.", "An element's sites are numbered in the order in which the structure lists them.", "The values leave out spin–orbit coupling.", "The remaining notes are on the crystal's structure and ground state.", "The gap in r²SCAN is typically 20 to 30% too narrow, by our tests."], "values": {"formation_energy_with_its_atom_put_in_its_element_eV": 6.2, "the_same_with_no_atom_moved_eV": 6.51, "element_as": "O₂ molecules", "change_of_net_moment_muB": 0.0}, "structure": {"cell": {"a": 6.327, "c": 26.355}, "sites": [["Ca", "6c", 0, 0, 0.3333], ["Hf", "3a", 0, 0, 0], ["Hf", "18f", 0.0016, 0.3725, 0.8859], ["O", "6c", 0, 0, 0.238], ["O", "6c", 0, 0, 0.4263], ["O", "18f", 0.0076, 0.2882, 0.9596], ["O", "18f", 0.0135, 0.2876, 0.1361]], "relaxed_in": "r²SCAN", "starting_structure": "a calculated one from the Materials Project"}, "ground_state": {"method": "r²SCAN", "program": "dft", "energy_above_hull_meV_per_atom": 3, "magnetic_order": "none"}, "notes_on_the_results": {"notes": ["Of the sites that DFT relaxed, the cheapest is O2.", "Relaxing moves the nearest atoms: 3 Hf by 0.07 Å inwards on average; 1 Ca by 0.09 Å outwards.", "The crystal's gap in r²SCAN is 4.91 eV, and the vacancy leaves 2.0 electrons in it, about 2.6 eV above the valence band, and 2.0 empty states in it, about 4.3 eV above the valence band.", "A learned potential (PET-OMat) gave DFT its first guesses, and found no other low minimum by pushing the atoms around this vacancy. Also relaxed: O1, 0.25 eV higher (its largest move is O's 0.13 Å and its highest filled level lies about 2.8 eV above the valence band); O4, 0.39 eV higher (its largest move is O's 0.08 Å and its highest filled level lies about 2.6 eV above the valence band); O3, 0.74 eV higher (its largest move is Ca's 0.10 Å and its highest filled level lies about 3.2 eV above the valence band)."]}, "run_times": {"this_property": ["The learned potential PET-OMat, relaxations of a supercell with a vacancy (99 atoms, 4 defect positions): 2.1 min on 16 vCPUs (AMD EPYC).", "r²SCAN relaxation in a fixed cell, 5 runs (9 k-points): from 67 s (99 atoms, 7 steps) to 3.0 min (99 atoms, 9 steps) on 16 vCPUs (AMD EPYC), summing to 10 min.", "r²SCAN single point, 9 runs (99 atoms): from 42 s (16 k-points) to 3.0 min (9 k-points, spin-polarised) on 16 vCPUs (AMD EPYC), summing to 17 min.", "r²SCAN single point, 6 runs: from 6 s (25 atoms, 36 k-points) to 5.3 min (99 atoms, 9 k-points) on 4 vCPUs, summing to 11 min.", "Together these used 8.7 vCPU-hours.", "Its runs, timed or not, include those on the perfect crystal, but not any shared ones behind its element's energy."]}}